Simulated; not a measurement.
{"formula": "TaMnNi14", "space_group": "P4/mmm", "property": "relaxed structure and formation energy", "method": {"name": "r²SCAN", "program": "dft", "known_error": "On magnetic metals in our tests, it missed measured formation enthalpies by 0.08 eV per atom and volumes by 2% on average. Its competing phases and elements may have used any of our builds. Put on one zero, their energies agreed within 0.13 meV per atom in nine of ten, but about one magnetic run in fifty ended in another state."}, "notes": ["A learned potential took the relaxation's first steps, and DFT finished it. No distortion of lower symmetry was looked for, except any that an order of spins or orbitals brings, so the crystal may be unstable against one.", "The values with spin–orbit coupling rest on a further run, with no atom moved and the spins started along c. All the others leave it out.", "The hull is built from a list of measured and predicted phases of these elements, in the same method. Most of those were relaxed by a learned potential and then loosely by DFT, which in a few left the potential's cell as it was.", "In our tests the cohesive energies of 22 transition metals missed by 0.4 eV per atom on average, and a compound carries its elements' errors in proportion.", "The states at the Fermi level are averaged over about 0.1 eV.", "A label such as Ni1 counts that element's sites, in the structure's order.", "The formation energy is relative to bcc Ta, antiferromagnetic δ-Mn (lower in r²SCAN than its usual form) and ferromagnetic fcc Ni.", "Our list of phases has no other structure of this formula, so none was compared.", "r²SCAN can give a metal moments that are too large, or that the real one lacks, and can choose the wrong order."], "structure": {"cell": {"a": 5.014, "c": 7.065}, "sites": [["Ta", "1a", 0, 0, 0], ["Mn", "1c", 0.5, 0.5, 0], ["Ni", "1b", 0, 0, 0.5], ["Ni", "1d", 0.5, 0.5, 0.5], ["Ni", "2e", 0, 0.5, 0.5], ["Ni", "2f", 0, 0.5, 0], ["Ni", "8r", 0.2514, 0.2514, 0.2581]], "relaxed_in": "r²SCAN", "before_relaxation": {"source": "a calculated one from the Alexandria database", "space_group": "P4/mmm", "cell": {"a": 5.066, "c": 7.104}, "sites": [["Ta", "1a", 0, 0, 0], ["Mn", "1c", 0.5, 0.5, 0], ["Ni", "1b", 0, 0, 0.5], ["Ni", "1d", 0.5, 0.5, 0.5], ["Ni", "2e", 0, 0.5, 0.5], ["Ni", "2f", 0, 0.5, 0], ["Ni", "8r", 0.2521, 0.2521, 0.2559]]}}, "values": {"formation_energy_eV_per_atom": -0.093, "energy_above_hull_meV_per_atom": 43, "cohesive_energy_eV_per_atom": 4.86, "band_gap_eV": 0.0, "states_at_fermi_level_per_eV_per_atom": 1.1, "unenhanced_sommerfeld_coefficient_mJ_per_K2_per_mol_of_atoms": 2.59, "density_g_per_cm3": 9.89, "volume_Å3_per_atom": 11.1, "magnetic_order": "ferromagnetic", "kind_of_order_is_decided_in_this_method": true, "net_moment_μB_per_formula_unit": 11.11, "formation_energy_with_spin_orbit_eV_per_atom": -0.094, "band_gap_with_spin_orbit_eV": 0.0, "states_at_fermi_level_with_spin_orbit_per_eV_per_atom": 1.1, "dimensions_of_bonding": 3, "is_polar": false, "nearest_neighbours_Å": {"Ni–Ni": 2.46, "Mn–Ni": 2.51, "Ta–Ni": 2.51}, "neighbours": {"Ta": "12 Ni (4 at 2.51 and 8 at 2.55 Å) [cuboctahedron]", "Mn": "12 Ni (4 at 2.51 and 8 at 2.54 Å) [cuboctahedron]", "Ni1, Ni2 and Ni3": "12 Ni at 2.46 to 2.51 Å [cuboctahedron]", "Ni4": "2 Ta at 2.51 Å, 2 Mn at 2.51 Å and 8 Ni at 2.54 Å [cuboctahedron]", "Ni5": "10 Ni at 2.46 to 2.54 Å, 1 Mn at 2.54 Å and 1 Ta at 2.55 Å [cuboctahedron]"}, "shortest_distances_of_other_pairs_Å": {"Ta–Mn": 3.55}, "lowest_mixture_of_other_formulas": [{"formula": "Ni", "share_of_atoms": 0.5}, {"formula": "TaNi3", "space_group": "I4/mmm", "share_of_atoms": 0.25, "formation_energy_eV_per_atom": -0.341, "structure_is_from": "the Materials Project"}, {"formula": "MnNi3", "space_group": "Pm-3m", "share_of_atoms": 0.25, "formation_energy_eV_per_atom": -0.203, "structure_is_from": "the Materials Project"}], "energy_above_that_mixture_meV_per_atom": 43}, "notes_on_the_results": {"notes": ["The relaxed crystal is itself among the listed phases, one from Alexandria."]}, "run_times": {"relaxation_and_ground_state": ["The learned potential PET-OMat, first guess at the structure, which DFT may not use (16 atoms): 8 s on 4 vCPUs (AMD EPYC).", "r²SCAN single point, 3 runs (16 atoms, spin-polarised): from 37 s to 68 s (both of those: 256 k-points, light settings) on 4 vCPUs (Intel Xeon), summing to 2.5 min.", "r²SCAN single point, 2 runs (spin-polarised): 61 s (16 atoms, 1,210 k-points) and 5.5 min (32 atoms, 432 k-points) on 16 vCPUs (Intel Xeon).", "r²SCAN relaxation (16 atoms, 216 k-points, spin-polarised, 4 steps): 30 s on 16 vCPUs (Intel Xeon).", "r²SCAN single point, 6 runs (spin-polarised, light settings): from 35 s (32 atoms, 128 k-points) to 5.1 min (64 atoms, 64 k-points) on 16 vCPUs (Intel Xeon), summing to 13 min.", "r²SCAN relaxation, with its SCF unconverged (32 atoms, 108 k-points, spin-polarised): 11 min on 16 vCPUs (Intel Xeon).", "r²SCAN relaxation (32 atoms, 108 k-points, spin-polarised, 5 steps): 85 min on 32 vCPUs (Intel Xeon).", "r²SCAN single point with band energies (16 atoms, 1,210 k-points, bands at 144 k-points, spin-polarised): 1.7 min on 16 vCPUs (Intel Xeon).", "r²SCAN single point with density of states (16 atoms, 108 k-points, 864-point k-mesh for the density of states, spin-polarised): 26 s on 16 vCPUs (Intel Xeon).", "r²SCAN+SOC single point with density of states (16 atoms, 108 k-points, 864-point k-mesh for the density of states): 95 s on 16 vCPUs (Intel Xeon).", "Together these used 55 vCPU-hours."]}}